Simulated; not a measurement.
{"formula": "TaNi3", "space_group": "Pmmn", "property": "plasma frequency and Fermi velocity", "method": {"name": "r²SCAN", "program": "The DFT code and BoltzTraP2 26.3.1", "known_error": "In our tests on 28 metals, its plasma frequencies missed the measured ones by 13% in the median and were mostly too high, most of all in the magnets Fe and FeSn, at 1.7 and 2.6 times the measured."}, "notes": ["BoltzTraP2 interpolated the bands from 330 irreducible k-points. The sums over the Fermi surface are at 300 K, without spin–orbit coupling. The plasma frequency is Drude's, unscreened. All electrons are taken to have one mean free path λ, which isn't calculated. Correlations that make electrons heavier are left out."], "values": {"plasma_frequency_eV": 3.56, "rms_fermi_velocity_1e5_m_per_s": 3.17, "resistivity_times_mean_free_path_1e-16_ohm_m2": 13.8, "lowest_plasma_frequency_eV": 2.74, "highest_plasma_frequency_eV": 4.0, "resistivity_times_mean_free_path_along_best_axis_1e-16_ohm_m2": 10.3, "resistivity_times_mean_free_path_along_worst_axis_1e-16_ohm_m2": 24.8}, "structure": {"origin_choice": 2, "cell": {"a": 4.206, "b": 5.06, "c": 4.506}, "sites": [["Ta", "2a", 0.25, 0.25, 0.1506], ["Ni", "2b", 0.25, 0.75, 0.1817], ["Ni", "4e", 0.25, 0.0007, 0.6582]], "relaxed_in": "r²SCAN", "starting_structure": "a measured one from the Crystallography Open Database"}, "ground_state": {"method": "r²SCAN", "program": "dft", "energy_above_hull_meV_per_atom": 0, "magnetic_order": "none"}, "notes_on_the_results": {"notes": ["The plasma frequency is 4.00 eV along b, 3.82 along a and 2.74 along c, with a root mean square of 3.56.", "The resistivity times λ is 10.3 × 10⁻¹⁶ Ω m² along b, 12.5 along a and 24.8 along c, with a harmonic mean of 13.8."]}, "run_times": {"this_property": ["r²SCAN single point with band energies (8 atoms, 490 k-points, bands at 144 k-points): 26 s on 4 vCPUs (AMD EPYC).", "r²SCAN single point with band energies, 2 runs (8 atoms, 490 k-points): 15 s (bands at 330 k-points) and 18 s (bands at 320 k-points) on 16 vCPUs (AMD EPYC).", "BoltzTraP2, band interpolation and Boltzmann transport, 2 runs (8 atoms, 6 bands): 4 s (330 irreducible k-points) and 5 s (144 irreducible k-points) on 4 vCPUs (Intel Xeon).", "Together these used 11 vCPU-minutes."]}}